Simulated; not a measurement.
{"formula": "CuAl5S8", "space_group": "F-43m", "property": "lattice thermal conductivity", "of": {"temperature_K": 600}, "method": {"name": "the phonons' Boltzmann equation with three-phonon, four-phonon and isotope scattering, and wave-like tunnelling between branches, on forces from r²SCAN", "program": "The DFT code, phono3py 4.13 and FourPhonon 1.3, with our own scripts for the force constants", "known_error": "In our test of r²SCAN near 300 K on 44 crystals that are bonded in three dimensions, it lay typically 13% above single crystals' measured values and 50% above polycrystals', and one in ten was off by a factor of 2."}, "notes": ["The crystal is taken as perfectly ordered, and any mixing of its elements on one kind of site, as in a solid solution, would usually lower the conductivity, and greatly if their masses differ widely.", "The conductivity is a mean over directions, for the perfect lattice as it is at 0 K, whether or not that survives to this temperature.", "The force constants were fitted to the forces in 56 randomly displaced supercells, with Born charges found by perturbation theory with r²SCAN.", "The strongest bonds set the cubic forces' share, which says little of a loosely held atom.", "The carriers' medians are weighted by the heat that each mode carries, and that of the free path needn't be the product of the other two. These medians follow whichever modes still carry the heat, so more scattering can raise them.", "Branches are counted from the lowest at each wavevector.", "The phonons' mesh has 729 wavevectors, and a listed mode's share of the heat is that of all its equivalent wavevectors together. The modes nearest Γ also stand for the longer waves that the mesh misses, so their shares, and those of the lowest frequencies, depend on the mesh.", "Tunnelling between branches is in the conductivity, and is left out of the shares of the heat and of the medians.", "The grains' walls are taken to scatter every phonon.", "An element's sites are numbered in the order in which the structure lists them.", "Wavevectors q are in the reciprocal axes of the conventional cell.", "The remaining notes are on the crystal's structure and ground state.", "r²SCAN puts Cu's and Ag's filled d levels too high, so such a compound's gap is typically 0.6 to 1.1 eV too narrow, and can close."], "structure": {"cell": {"a": 9.956}, "sites": [["Cu", "4a", 0, 0, 0], ["Al", "4c", 0.25, 0.25, 0.25], ["Al", "16e", 0.6317, 0.6317, 0.6317], ["S", "16e", 0.3832, 0.3832, 0.3832], ["S", "16e", 0.8683, 0.8683, 0.8683]], "relaxed_in": "r²SCAN", "starting_structure": "a calculated one from the Materials Project"}, "values": {"conductivity_W_per_m_K": 3.8, "isotopically_pure_conductivity_W_per_m_K": 3.8, "conductivity_in_100_nm_grains_W_per_m_K": 2.6, "frequency_below_which_heat_is_carried_in_100_nm_grains_cm-1": {"50%": 76, "90%": 222}, "percent_of_heat_by_the_lowest_three_branches_in_100_nm_grains": 70, "lattice_thermal_diffusivity_mm2_per_s": 1.7, "isochoric_heat_capacity_MJ_per_m3_K": 2.26, "heat_carriers": {"median_free_path_nm": 39, "median_speed_km_per_s": 3.9, "median_lifetime_ps": 9.8, "percent_of_heat_capacity_that_carries_half_the_heat": 0.39}, "frequency_below_which_heat_is_carried_cm-1": {"50%": 52, "90%": 199}, "percent_of_heat_by_frequency_cm-1": {"0 to 25": 10, "25 to 50": 27, "50 to 75": 30, "75 to 100": 13, "100 to 125": 2, "125 to 150": 3, "150 to 175": 3, "175 to 200": 4, "200 to 225": 4, "225 to 250": 2, "over 250": 4}, "percent_of_heat_by_branch": {"1": 25, "2": 33, "3": 21, "4": 0, "5": 2, "6": 1, "7 to 42": 17}, "modes_that_carry_the_most_heat": [{"branch": 3, "at": "q = (1/9, 1/9, 1/9)", "equivalent_wavevectors": 8, "frequency_cm-1": 51, "speed_km_per_s": 7.7, "lifetime_ps": 20, "percent_of_heat": 11.6}, {"branch": 2, "at": "q = (2/9, 0, 0)", "equivalent_wavevectors": 6, "frequency_cm-1": 35, "speed_km_per_s": 4.5, "lifetime_ps": 41, "percent_of_heat": 5.9}, {"branch": 1, "at": "q = (2/9, 0, 0)", "equivalent_wavevectors": 6, "frequency_cm-1": 35, "speed_km_per_s": 4.5, "lifetime_ps": 41, "percent_of_heat": 5.9}, {"branch": 2, "at": "q = (2/9, 2/9, 0)", "equivalent_wavevectors": 12, "frequency_cm-1": 50, "speed_km_per_s": 4.5, "lifetime_ps": 24, "percent_of_heat": 5.7}, {"branch": 2, "at": "q = (1/3, 1/9, 1/9)", "equivalent_wavevectors": 24, "frequency_cm-1": 53, "speed_km_per_s": 3.9, "lifetime_ps": 15, "percent_of_heat": 4.9}, {"branch": 1, "at": "q = (1/9, 1/9, 1/9)", "equivalent_wavevectors": 8, "frequency_cm-1": 24, "speed_km_per_s": 3.6, "lifetime_ps": 36, "percent_of_heat": 4.8}, {"branch": 2, "at": "q = (1/9, 1/9, 1/9)", "equivalent_wavevectors": 8, "frequency_cm-1": 24, "speed_km_per_s": 3.6, "lifetime_ps": 36, "percent_of_heat": 4.8}, {"branch": 1, "at": "q = (1/3, 1/9, 1/9)", "equivalent_wavevectors": 24, "frequency_cm-1": 48, "speed_km_per_s": 4.2, "lifetime_ps": 9.8, "percent_of_heat": 3.8}], "heat_capacity_weighted_anharmonic_linewidth_percent_of_frequency": 3.6, "cubic_forces_at_classical_thermal_displacements_percent_of_harmonic": 23, "four_phonon_percent_of_heat_carrying_phonons_scattering": 11, "tunnelling_percent_of_conductivity": 14}, "ground_state": {"method": "r²SCAN", "program": "dft", "energy_above_hull_meV_per_atom": 0, "magnetic_order": "none"}, "notes_on_the_results": {"notes": ["The conductivity would be 11% higher without four-phonon scattering, and unchanged in the relaxation-time approximation.", "Our own correction for the longest sound waves, which phono3py's mesh samples poorly, gives 15% of the conductivity.", "Tunnelling isn't calculated again for the mean values without four-phonon scattering, with one isotope of each element and in grains, but is held at 0.52 W/(m K).", "By the fitted force constants, the lowest optical mode at Γ is 122 cm⁻¹, with 72% of its kinetic energy on Cu and 20% on S (12% on S1); and the lowest mode of the waves that double the cell, at L, is 78 cm⁻¹, moving the atoms mostly across the wavevector, with 38% of its kinetic energy on S (28% on S2 and 10% on S1), 38% on Cu and 23% on Al (23% on Al2).", "A separate calculation of its harmonic spectrum, by frozen waves, found no imaginary mode at its own wavevectors."]}, "run_times": {"this_property": ["Drawing of randomly displaced supercells: 1 s on 4 vCPUs (Intel Xeon).", "r²SCAN single point, 60 runs: from 8 s (42 atoms, 9 k-points) to 30 s (70 atoms, 2×2×2 k-mesh) on 16 vCPUs (AMD EPYC), summing to 14 min.", "r²SCAN DFPT permittivity and Born charges with their ground state (14 atoms, 4×4×4 k-mesh, further k-points of its own for the field's response): 16 s on 16 vCPUs (AMD EPYC).", "phono3py and FourPhonon, phonon Boltzmann transport with three-phonon scattering and randomly sampled four-phonon processes, after a fit of force constants to given forces (14 atoms, 729 three-phonon q-points): 99 s on 16 vCPUs (AMD EPYC).", "Together these used 4.3 vCPU-hours."]}}